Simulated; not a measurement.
{"material": "amorphous Si oxynitride with 30% N", "nominal_atomic_percent": {"N": 19.05, "O": 44.44, "Si": 36.51}, "how_its_cells_were_made": "The learned potential PET-MAD-S 1.6 cooled 6 melts of about 101 atoms (starting temperature 4100 to 4400 K) at 91 to 96 K/ps, with its pressure corrected to DFT's, to 45% of their starting temperature, and then to 300 K in a few ps. VASP, in r²SCAN+rVV10 without spin, then relaxed each glass's atoms and volume at 0 K. Springs kept the hot anions from pairing. So fast a quench leaves more disorder than a real glass has, and the composition may really crystallise or unmix.", "cells": 6, "density": {"method": "The volume that VASP's r²SCAN+rVV10 gave after the learned potential's quench.", "known_error": "It was 4% from the measured density (root mean square) in 45 oxide glasses and dense films.", "caution": "Some of these results are doubtful; see the notes after them.", "g_per_cm3": 2.45, "notes_on_the_results": {"caution": ["In cell 6, 7.8% of the volume lies over 2.2 Å from any atom, where another cell of this glass has 2%. Such holes can put the density, the conductivity and the dielectric constants far under a dense film's."]}}, "thermal_conductivity": {"method": "Calculated by the harmonic theory of Allen and Feldman, in r²SCAN+rVV10 without spin, by our plane-wave PAW DFT code. That relaxed each cell's atoms again at its volume, to 0.003 eV/Å, and found its force constants by perturbation theory, at 500 eV and Γ. They were interpolated to 4×4×4 wavevectors, with the long-ranged forces of the Born charges. A mode's diffusivity sums its couplings to the others by the heat flux, and we gave that sum's delta function a Gaussian's standard deviation of 1.6 to 1.7 meV, which is four spacings of the lower half of the modes. The modes have Bose–Einstein statistics, and the structure is frozen at every temperature. Anharmonicity, the long free paths of sound waves, any electrons' heat and a film's interfaces are left out.", "known_error": "It usually reads low, and it failed its check on films. For about 55 bulk oxide glasses at room temperature, it gave a median 0.8 of the measured value, and 0.65 to 1.1 for eight in ten. About a quarter of those were measured as diffusivities, which we multiplied by our own heat capacities. For 19 oxide and nitride films the median was 0.8 too, but that range was 0.5 to 1.6, and it predicted the changes between one laboratory's films no better than assuming none. In–Zn and In–Ga–Zn oxides read 0.45 to 0.75, and no oxide of Hf or Zr could be checked. Other temperatures are nearly unchecked, and the cold values can be much lower still, as Si₃N₄'s was at 100 K.", "numerical_tests": "In tests on three to fourteen oxide cells each, other k-points, a higher cutoff or HSE06 moved the value at 300 K by under 2%. Twice the atoms moved Al₂O₃'s by 2%, and SiO₂'s by −1 ± 8%. VASP's force constants, with our own sum, agreed within 3% in two cells.", "at_300_k_w_per_m_k": 0.981, "its_standard_error_over_the_cells": 0.03, "by_cell_at_300_k_w_per_m_k": {"1": 0.916, "2": 1.07, "3": 0.939, "4": 1.0, "5": 1.03, "6": 0.923}, "thermal_diffusivity_at_300_k_mm2_per_s": 0.558, "by_temperature_w_per_m_k": {"100 K": 0.427, "150 K": 0.634, "200 K": 0.784, "250 K": 0.896, "300 K": 0.981, "400 K": 1.1, "500 K": 1.17, "600 K": 1.22}}, "minimum_thermal_conductivity": {"method": "Cahill and Pohl's formula, for comparison, with the speeds of sound from Voigt's averages of VASP's r²SCAN+rVV10 elastic constants. For those a learned potential proposed how the ions follow a strain.", "known_error": "For about 75 oxides and nitrides, the value at 300 K was a median 1.0 times the measured one, and 0.7 to 1.6 for eight in ten. Such cells' Young's moduli average about a fifth under the measured ones, so the speeds are probably a tenth low.", "longitudinal_and_transverse_speeds_km_per_s": [7.24, 4.26], "at_300_k_w_per_m_k": 1.2, "at_high_temperature_w_per_m_k": 1.5}, "thermodynamics": {"method": "Our harmonic sums over the same r²SCAN+rVV10 modes of our DFT code, at constant volume.", "known_error": "They weren't checked against measurements. They leave out anharmonicity, expansion, the glass transition and the configurational entropy.", "heat_capacity_j_per_g_k": {"100 K": 0.223, "150 K": 0.375, "200 K": 0.507, "250 K": 0.621, "300 K": 0.717, "400 K": 0.865, "500 K": 0.965, "600 K": 1.03}, "vibrational_entropy_at_300_k_j_per_k_and_mole_of_atoms": 12.4, "zero_point_energy_mev_per_atom": 107.0}, "vibrations": {"method": "Our sums over the same harmonic r²SCAN+rVV10 modes and Allen–Feldman diffusivities of our DFT code, with the cells pooled. A participation ratio is 1 where all atoms share a mode's energy equally.", "known_error": "They weren't checked against measurements. In four cells of various glasses, VASP's wavenumbers agreed within about 5 cm⁻¹ (root mean square). So small a cell describes the lowest band poorly, and overstates a localised mode's participation ratio.", "columns": ["per cent of the modes", "their mean diffusivity in mm²/s", "per cent of the conductivity at 300 K", "their mean participation ratio at Γ", "per cent of the infrared intensity at Γ, by the Born charges of every cell"], "by_wavenumber_per_cm": {"0 to 100": [3.5, 1.143, 12.3, 0.4, 0.0], "100 to 200": [10.2, 0.812, 24.6, 0.48, 0.3], "200 to 300": [11.8, 0.668, 21.9, 0.48, 0.9], "300 to 400": [13.6, 0.537, 18.2, 0.49, 3.9], "400 to 500": [11.7, 0.391, 9.9, 0.46, 7.6], "500 to 600": [6.1, 0.338, 3.8, 0.39, 4.1], "600 to 700": [5.9, 0.386, 3.3, 0.36, 4.1], "700 to 800": [8.2, 0.289, 2.8, 0.31, 7.3], "800 to 900": [7.2, 0.189, 1.3, 0.25, 12.5], "900 to 1000": [5.4, 0.132, 0.5, 0.14, 18.4], "1000 to 1100": [7.4, 0.207, 0.8, 0.2, 26.1], "1100 to 1200": [6.2, 0.257, 0.6, 0.18, 10.5], "1200 to 1300": [2.4, 0.191, 0.1, 0.08, 3.4], "1300 to 1400": [0.3, 0.107, 0.0, 0.02, 0.6], "1400 to 1500": [0.1, 0.031, 0.0, 0.02, 0.2]}}, "dielectric_response": {"method": "Perturbation theory in r²SCAN+rVV10 by our DFT code, on a shifted 2×2×2 mesh, with the ions' part from the harmonic modes at Γ. One soft mode can dominate that part in a cell, so these are medians over every cell.", "known_error": "These weren't themselves checked against measurements. In 356 oxide cells both constants were a median 2% above those of a method in VASP, whose static constant erred by about 25% against measured oxides. That one was 1.6 to 1.8 times too high for five of nine films with much La or Zr, and only 0.4 to 0.6 of the four highest measured constants, those of Nb₂O₅, SrTa₂O₆, LaLuO₃ and a bismuth borate.", "electronic_dielectric_constant": 2.63, "static_dielectric_constant": 4.98, "mean_born_charges_e": {"N": -2.04, "O": -1.74, "Si": 3.18}}, "run_times": ["r²SCAN+rVV10 relaxation, perturbation theory with a field and Allen–Feldman sums in our DFT code, 6 runs (96 to 104 atoms): 301 to 486 s each on 16 vCPUs (AMD EPYC)."]}